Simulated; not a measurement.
{"formula": "SnSe", "space_group": "Fmm2", "property": "Bader charges", "method": {"name": "r²SCAN+rVV10, with Bader's analysis of the density", "program": "our DFT code", "known_error": "In our tests on over 100 crystals, our DFT code's and VASP's mean charges of an element differed by 0.01 e in the median, and by about 0.3 e at most, in perchlorates, where our DFT code's match a calculation with all the electrons."}, "notes": ["A Bader charge is not an oxidation state: in a salt it's usually smaller, and in an alloy it also counts how the atoms share the space.", "Our own script averages the atoms' charges, and gives any maximum of the density on a bond between two like atoms of a non-metal or metalloid to those atoms.", "Electrons between the atoms, as in an electride, count as an atom's unless the density has a maximum there.", "The values leave out spin–orbit coupling."], "caution": "The crystal's structure or ground state is in some doubt; see the notes after the results.", "structure": {"cell": {"a": 5.993, "b": 12.745, "c": 6.024}, "sites": [["Sn", "8c", 0, 0.1387, 0], ["Se", "8c", 0, 0.1488, 0.4751]], "relaxed_in": "r²SCAN+rVV10", "starting_structure": "a calculated one from the Alexandria database"}, "values": {"mean_charges_e": {"Sn": 0.89, "Se": -0.89}, "mean_basin_volumes_Å3": {"Sn": 25.9, "Se": 31.6}}, "ground_state": {"method": "r²SCAN+rVV10", "program": "our DFT code", "energy_above_hull_meV_per_atom": 68, "magnetic_order": "none"}, "notes_on_the_results": {"notes": ["The remaining notes are on the crystal's structure and ground state.", "The crystal lies 68 meV per atom above another structure of this formula, one from the Materials Project in space group Pnma."]}, "run_times": {"this_property": ["Our DFT code, r²SCAN+rVV10 single point with Bader charges (4 atoms, 1,944 k-points): 13 s on 16 vCPUs (AMD EPYC)."]}}